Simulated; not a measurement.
{"formula": "CaY3Pd4", "space_group": "P4/mmm", "property": "orbital make-up of the electronic states", "method": {"name": "r²SCAN, with Löwdin's projections of the states", "program": "our DFT code", "known_error": "In our tests on 61 crystals, our DFT code and VASP agreed within 0.05 eV on a centre and 1 point on a share nine times in ten, but another choice of orbitals often changes a share by 10 to 60% of itself, and typically moves a centre by 0.1 eV, or by 0.3 for an early metal's d and 0.7 for a metal's p."}, "notes": ["Our DFT code projects the states on free atoms' orbitals, made orthogonal by Löwdin's method, and our own script averages over energy, so counts and shares are approximate.", "A shell's centre is the mean energy of the middle 80% of its filled states, over all its element's atoms, and its marks are the means around their 10% and 90% points. Its count includes its share of the bonds, so a formally empty shell has one too.", "Energies are from the Fermi level, and states are counted down to −12 eV, or −17 for Y 4d. A shell may have gaps between its marks, so its centre is a mean and needn't be a level. Weight in a distant band can pull a mark far out, and the centre too.", "Densities of states are of both spins, and are converged to about 5%, except beside narrow peaks and in dips. Those at the Fermi level are averaged over about 0.1 eV, so beside a steep edge they take in its tail.", "The rest of the states lies in shells that aren't named, such as most elements' outer s, or in no orbital, as between the atoms. Most metals' empty p shells aren't projected on, so their neighbours' counts and shares take in part of that weight.", "The empty d shell of Ca is projected on for the shares, and not for the counts.", "The d shells of Ca and Y are wide enough to take in part of the neighbours' states, so their weight in the filled states and at the Fermi level can be too high."], "structure": {"cell": {"a": 4.953, "c": 6.986}, "sites": [["Ca", "1a", 0, 0, 0], ["Y", "1b", 0, 0, 0.5], ["Y", "1c", 0.5, 0.5, 0], ["Y", "1d", 0.5, 0.5, 0.5], ["Pd", "4i", 0, 0.5, 0.2598]], "relaxed_in": "r²SCAN", "starting_structure": "a calculated one from the Alexandria database"}, "values": {"filled_shells": {"Y 4d": {"electrons_per_atom": 2.0, "centre_eV": -2.41, "lower_mark_eV": -4.1, "upper_mark_eV": -0.3}, "Pd 4d": {"electrons_per_atom": 9.4, "centre_eV": -3.3, "lower_mark_eV": -4.0, "upper_mark_eV": -2.4}}, "states_at_the_fermi_level_per_eV_per_atom": 0.53, "mean_states_per_eV_per_atom_in_ranges_from_the_fermi_level": {"−1.5 to 0 eV": 0.45, "−0.3 to 0 eV": 0.52, "0 to 0.3 eV": 0.54, "0 to 1.5 eV": 0.74}, "shares_at_the_fermi_level_percent": {"Y 4d": 50, "Pd 4d": 14, "Ca 3d": 7, "the rest": 29}, "states_at_the_fermi_level_per_eV_per_atom_of_its_element": {"Ca 3d": 0.31, "Y 4d": 0.7, "Pd 4d": 0.15}}, "ground_state": {"method": "r²SCAN", "program": "our DFT code", "energy_above_hull_meV_per_atom": 22, "magnetic_order": "none"}, "notes_on_the_results": {"notes": ["Within 1.5 eV of the Fermi level the density of states, per eV and atom and averaged over about 0.1 eV, is highest (1.13) at +1.40 eV. Within 1.5 eV of the Fermi level it is lowest (0.32) at −0.75 eV."]}, "run_times": {"this_property": ["Our DFT code, r²SCAN single point with density of states, 2 runs (8 atoms, 245 k-points, 1,690-point k-mesh for the density of states): 17 to 19 s each on 16 vCPUs.", "Of these, the runs added for the analysis of the shells (methods run: r²SCAN) used 5.1 vCPU-minutes.", "Of these, the runs added for the analysis of the Fermi level (methods run: r²SCAN) used 4.5 vCPU-minutes.", "A calculation may also rest on runs that weren't added for it."]}}